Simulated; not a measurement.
{"formula": "Nb6MnAs2", "space_group": "P-62m", "property": "relaxed structure and formation energy", "method": {"name": "r²SCAN", "program": "dft", "known_error": "On magnetic metals in our tests, it missed measured formation enthalpies by 0.08 eV per atom and volumes by 2% on average. Its competing phases and elements may have used any of our builds. Put on one zero, their energies agreed within 0.13 meV per atom in nine of ten, but about one magnetic run in fifty ended in another state."}, "notes": ["A learned potential took the relaxation's first steps, and DFT finished it. No distortion of lower symmetry was looked for, except any that an order of spins or orbitals brings, so the crystal may be unstable against one.", "The hull is built from a list of measured and predicted phases of these elements, in the same method. Most of those were relaxed by a learned potential and then loosely by DFT, which in a few left the potential's cell as it was.", "In our tests the cohesive energies of 22 transition metals missed by 0.4 eV per atom on average, and a compound carries its elements' errors in proportion.", "The states at the Fermi level are averaged over about 0.1 eV.", "A label such as Nb1 counts that element's sites, in the structure's order.", "The formation energy is relative to bcc Nb, antiferromagnetic δ-Mn (lower in r²SCAN than its usual form) and black As (not its usual form).", "Our list of phases has no other structure of this formula, so none was compared.", "r²SCAN can give a metal moments that are too large, or that the real one lacks, and can choose the wrong order."], "structure": {"cell": {"a": 7.12, "c": 3.412}, "sites": [["Nb", "3f", 0.4139, 0, 0], ["Nb", "3g", 0.7474, 0, 0.5], ["Mn", "1a", 0, 0, 0], ["As", "2d", "1/3", "2/3", 0.5]], "relaxed_in": "r²SCAN", "before_relaxation": {"source": "a calculated one from the Alexandria database", "space_group": "P-62m", "cell": {"a": 7.163, "c": 3.419}, "sites": [["Nb", "3f", 0.4123, 0, 0], ["Nb", "3g", 0.7486, 0, 0.5], ["Mn", "1a", 0, 0, 0], ["As", "2d", "1/3", "2/3", 0.5]]}}, "values": {"formation_energy_eV_per_atom": -0.385, "energy_above_hull_meV_per_atom": 67, "cohesive_energy_eV_per_atom": 5.67, "band_gap_eV": 0.0, "states_at_fermi_level_per_eV_per_atom": 0.53, "unenhanced_sommerfeld_coefficient_mJ_per_K2_per_mol_of_atoms": 1.25, "density_g_per_cm3": 8.45, "volume_Å3_per_atom": 16.64, "magnetic_order": "antiferromagnetic", "kind_of_order_is_decided_in_this_method": true, "net_moment_μB_per_formula_unit": 0.0, "dimensions_of_bonding": 3, "is_polar": false, "nearest_neighbours_Å": {"Nb–Mn": 2.48, "Nb–As": 2.71}, "neighbours": {"Nb1": "4 As at 2.74 Å, 8 Nb (2 at 2.92, 4 at 3.09 and 2 at 3.41 Å) and 1 Mn at 2.95 Å", "Nb2": "2 Mn at 2.48 Å, 2 As at 2.71 Å and 10 Nb at 2.92 to 3.41 Å", "Mn": "9 Nb (6 at 2.48 and 3 at 2.95 Å)", "As": "9 Nb (3 at 2.71 and 6 at 2.74 Å)"}, "shortest_distances_of_other_pairs_Å": {"Mn–Mn": 3.41}, "lowest_mixture_of_other_formulas": [{"formula": "Nb3As", "space_group": "P4_2/n", "share_of_atoms": 0.889, "formation_energy_eV_per_atom": -0.508, "structure_is_from": "the Materials Project"}, {"formula": "Mn", "share_of_atoms": 0.111}], "energy_above_that_mixture_meV_per_atom": 67}, "notes_on_the_results": {"notes": ["Through its 4 As, Nb1 shares edges with 8 Nb, and corners with 16 Nb (Nb–As–Nb 69 to 141°). Through its 2 As, Nb2 shares edges with 2 Nb, and corners with 12 Nb (Nb–As–Nb 69 to 141°). That count leaves out Mn."]}, "run_times": {"relaxation_and_ground_state": ["The learned potential PET-OMat, first guess at the structure, which DFT may not use (9 atoms): 9 s on 4 vCPUs (AMD EPYC).", "r²SCAN single point, 8 runs (9 atoms): from 17 s (432 k-points, light settings) to 61 s (720 k-points, spin-polarised) on 4 vCPUs (Intel Xeon), summing to 5.7 min.", "r²SCAN single point, 10 runs (spin-polarised): from 19 s (18 atoms, 162 k-points, light settings) to 3.0 min (36 atoms, 144 k-points, light settings) on 16 vCPUs, summing to 12 min.", "r²SCAN relaxation, 3 runs (spin-polarised): from 20 s (9 atoms, 275 k-points, 8 steps) to 2.1 min (36 atoms, 64 k-points, 5 steps) on 16 vCPUs, summing to 2.9 min.", "r²SCAN relaxation (9 atoms, 297 k-points, 6 steps): 28 s on 4 vCPUs (Intel Xeon).", "r²SCAN single point, 2 runs (18 atoms, spin-polarised, light settings): 42 s (6×6×6 k-mesh) and 69 s (216 k-points) on 16 vCPUs (AMD EPYC).", "r²SCAN single point, 4 runs (9 atoms, spin-polarised, light settings): from 79 s (297 k-points) to 2.0 min (396 k-points) on 4 vCPUs (Intel Xeon), summing to 6.5 min.", "r²SCAN single point with band energies (36 atoms, 180 k-points, bands at 94 k-points, spin-polarised): 3.3 min on 16 vCPUs (AMD EPYC).", "Together these used 6.1 vCPU-hours."]}}